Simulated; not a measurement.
{"formula": "AgMoF6", "space_group": "P-1", "property": "Bader charges", "method": {"name": "r²SCAN+U (U = 2.7 eV on Mo), with Bader's analysis of the density", "program": "our DFT code", "known_error": "In our tests on over 100 crystals, our DFT code's and VASP's mean charges of an element differed by 0.01 e in the median, and by about 0.3 e at most, in perchlorates, where our DFT code's match a calculation with all the electrons."}, "notes": ["A Bader charge is not an oxidation state: in a salt it's usually smaller, and in an alloy it also counts how the atoms share the space.", "Our own script averages the atoms' charges, and gives any maximum of the density on a bond between two like atoms of a non-metal or metalloid to those atoms.", "The remaining notes are on the crystal's structure and ground state.", "The gap in r²SCAN+U may be too narrow, but a U on Mo or W can also open a gap in a crystal that is really a metal.", "r²SCAN+U can choose the wrong magnetic order, or give one to a crystal that really has none.", "A U can give moments to a compound with one d electron that really has none, as it does the metal SrVO₃, and VO₂, whose ions really pair.", "With a U, an order of the d orbitals can distort a crystal far more than it really does."], "caution": "The crystal's structure or ground state is in some doubt; see the notes after the results.", "structure": {"cell": {"a": 5.11, "b": 5.252, "c": 6.049, "alpha": 64.77, "beta": 65.17, "gamma": 61.33}, "sites": [["Ag", "1a", 0, 0, 0], ["Mo", "1h", 0.5, 0.5, 0.5], ["F", "2i", 0.1225, 0.448, 0.7114], ["F", "2i", 0.287, 0.8678, 0.2821], ["F", "2i", 0.4367, 0.7166, 0.709]], "relaxed_in": "r²SCAN+U (U = 2.7 eV on Mo)", "starting_structure": "a calculated one from the Open Quantum Materials Database"}, "values": {"mean_charges_e": {"Ag": 0.89, "Mo": 2.98, "F": -0.65}, "mean_basin_volumes_Å3": {"Ag": 19.9, "Mo": 9.0, "F": 15.6}}, "ground_state": {"method": "r²SCAN+U", "program": "our DFT code", "energy_above_hull_meV_per_atom": 0, "magnetic_order": "ferromagnetic", "kind_of_order_is_decided_in_this_method": false}, "notes_on_the_results": {"notes": ["The remaining notes are on the crystal's structure and ground state.", "The crystal's relaxation began in space group R-3 with 8 atoms in the primitive cell, and didn't keep that symmetry.", "The magnetic order is undecided, since the lowest states are too close to rank with confidence.", "The gap depends on the order: in r²SCAN+U and on the same k-points, another state, with opposed spins and no net moment, has a gap that is 0.25 eV wider."]}, "run_times": {"this_property": ["Our DFT code, r²SCAN+U single point with Bader charges (8 atoms, 288 k-points, spin-polarised): 32 s on 16 vCPUs (Intel Xeon)."]}}